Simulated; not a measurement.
{"formula": "Fe2NiP", "space_group": "I-4", "property": "Bader charges", "method": {"name": "r²SCAN, with Bader's analysis of the density", "program": "our DFT code", "known_error": "In our tests on over 100 crystals, our DFT code's and VASP's mean charges of an element differed by 0.01 e in the median, and by about 0.3 e at most, in perchlorates, where our DFT code's match a calculation with all the electrons."}, "notes": ["Sites are numbered by element in the order of the structure's list, and are given only where an element's atoms differ by 0.05 e or more.", "A Bader charge is not an oxidation state: in a salt it's usually smaller, and in an alloy it also counts how the atoms share the space.", "Our own script averages the atoms' charges, and gives any maximum of the density on a bond between two like atoms of a non-metal or metalloid to those atoms.", "Electrons between the atoms, as in an electride, count as an atom's unless the density has a maximum there.", "The remaining notes are on the crystal's structure and ground state.", "A crystal with this formula and space group has been made, but this one began from another, predicted structure, and needn't have the same arrangement of atoms.", "r²SCAN puts the magnetic metals Cr, Fe and Co too low in energy beside many of their compounds, so one that has been made can seem unstable, most of all where that element is among its competing phases.", "r²SCAN can give a metal moments that are too large, or that the real one lacks, and can choose the wrong order."], "structure": {"cell": {"a": 9.079, "c": 4.375}, "sites": [["Fe", "8g", 0.0841, 0.1012, 0.2211], ["Fe", "8g", 0.1849, 0.2157, 0.7442], ["Ni", "8g", 0.021, 0.6368, 0.0079], ["P", "8g", 0.0309, 0.7096, 0.5103]], "relaxed_in": "r²SCAN", "starting_structure": "a calculated one from the Alexandria database"}, "values": {"mean_charges_e": {"Fe": 0.32, "Ni": 0.11, "P": -0.76}, "charges_of_unlike_sites_e": {"Fe1": 0.29, "Fe2": 0.36}, "mean_basin_volumes_Å3": {"Fe": 10.8, "Ni": 10.1, "P": 13.4}}, "ground_state": {"method": "r²SCAN", "program": "our DFT code", "energy_above_hull_meV_per_atom": 26, "magnetic_order": "ferromagnetic"}, "notes_on_the_results": {"notes": ["The remaining notes are on the crystal's structure and ground state.", "Another structure of this formula, one from the Materials Project in space group I-4 too but with its atoms arranged differently, lies 7 meV per atom below the crystal."]}, "run_times": {"this_property": ["Our DFT code, r²SCAN single point with Bader charges (16 atoms, 648 k-points, spin-polarised): 65 s on 16 vCPUs (AMD EPYC)."]}}